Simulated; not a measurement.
{"step": "Zr(CH3)2Cp2* → Zr(CH2)(CH3)Cp2* + H*", "abbreviations": {"Cp": "cyclopentadienyl, C5H5"}, "face": "D0₂₃-ZrAl₃(110)", "about": "Part of a network of reactions for the thermal atomic layer deposition of ZrAl3 on itself. The slab was cut from the crystal at rev-vdW-DF2's lattice (a = 4.007, c = 17.296 Å), and is 8.6 Å thick, with its lowest 57% of atoms held and Al outermost. In rev-vdW-DF2 it had the lowest surface energy of 26 endings of 5 low-index faces that aren't polar, each in its smallest cell, at chemical potentials midway between those of the film's equilibria with its two neighbouring solids. In rev-vdW-DF2's tests of this slab with Cl, CO and an adatom, a finer k-mesh than the energies' moved an energy of adsorption by up to 0.03 eV (1.9%), a wider cell (where the site was the same) by 0.01 eV (0.7%), and more held layers by 0.05 eV (3.6%), where the percentages are of those energies' mean size. The film is taken to be this form of the crystal, though it may grow in another, or be amorphous.", "method": "Plane-wave PAW DFT in our DFT code. rev-vdW-DF2 made the structures and vibrations, from starts that learned potentials proposed, and r²SCAN+rVV10, optB88-vdW and RPBE are single points on those structures. optB88-vdW is close kin to rev-vdW-DF2, so their agreement shows little, and RPBE has no dispersion, so it binds large fragments too weakly. A star marks what is adsorbed. Each fragment is alone in its cell on a clean face, where a film that grows is crowded and rough. Energies are electronic, with no zero-point energy unless they say so. The slab is Al110Zr30, with its lowest 80 atoms held, in a cell of 2.45 nm² by 30 Å, with a dipole correction. Its k-mesh is 2×2 shifted for structures and 2×2 shifted for energies, which are extrapolated from a Gaussian smearing of 0.2 eV. Each energy had a search for lower electronic states. rev-vdW-DF2's also tested for a magnet, and the other methods have spin only where it found one. Wavenumbers are with the slab held still, so by the reduced mass the stretch of a bond to one of its atoms is too low, by up to about half where that atom is much the lighter. Reactants and products are each at their lowest found, and apart, from runs that aren't among those timed here. For a metal complex that any cycle doses, a whole silane, H2, O2, O3 and N2O, that is only among the forms in which it lands from the gas. Free molecules and solids were relaxed in rev-vdW-DF2 too, in cells and meshes of their own, and each method has one cutoff for them and the slab. Atoms count as bonded within 1.22 times the sum of their covalent radii plus 0.1 Å, and hollows of different stacking aren't told apart.", "search": "The learned potential PET-MAD began 18 scans and 40 guesses with the bonds half made, and refined the lowest, which it also tried at 24 other places. Another learned potential climbed from 32 copies of the lowest tops. DFT tried 4 of the lowest paths, and a lower one may exist. Moves between sites and conformers are taken to be faster than the step. One calculator jumped between all these structures, which is the likely cause of any warning on its trajectory's energy.", "known_errors": ["Against 15 barriers of small molecules on Ru, Rh, Ir and NiAl, derived from measurements (three are those of functionals that match molecular beams, one of them RPBE), the mean absolute error was 0.41 eV (46% of the mean size) in rev-vdW-DF2, 0.50 (55%) in r²SCAN+rVV10, 0.35 (39%) in optB88-vdW and 0.16 (18%) in RPBE. On average rev-vdW-DF2 put the 7 from the gas 0.56 eV (77%) too low, the 5 splittings on the surface 0.29 eV (31%) too low and the 3 recombinations 0.28 eV (22%) too high. In rev-vdW-DF2, 29 differences between them of over 0.2 eV (0.87 on average) were 58% off, and 86% had the right sign. So rev-vdW-DF2 missed our pass mark (0.2 eV and 25%, with differences under 50% off and 85% right in sign). RPBE met it. Trends between faces are barely tested. No measured case had a halogen, a precursor or a large ligand, or was on Mo or a silicide.", "In all 26 whole reactions that were checked against tabulated enthalpies (of metal halides, carbonyls and RuO₄), all four methods put the way from the gaseous precursor to the film too far uphill, by a mean 1.6 to 1.9 eV a molecule (47% to 57% of the mean size). Their spread doesn't show this error, and how it's shared among the steps is unknown.", "A random 162 steps were searched again on PET-MAD alone, about three times as hard and from another seed. In rev-vdW-DF2 its top was over 0.1 eV lower (about 14% of a typical barrier) in 24, and that much higher in 11. Only 10 of the lower ones were converged saddles that lead to the products, and those were at most 0.5 eV lower.", "As a test of the program alone, VASP made r²SCAN+rVV10 single points on the same structures for 1099 steps of smaller fragments without spin. Its barriers differed from our DFT code's by a mean 0.004 eV (0.6% of their mean size), and by at most 0.03."], "outcome": "The top is a saddle that was converged on DFT's forces, with a negative curvature along its mode. DFT relaxations from its two sides gave the structures before and after it. Those could stop at 0.05 eV/Å, so either may be a shelf and no true minimum.", "top_above_the_reactants_eV": {"rev-vdW-DF2": 0.92, "r²SCAN+rVV10": 1.06, "optB88-vdW": 0.94, "RPBE": 1.12, "range": "0.20 eV, 20% of their mean size (0.14 eV without RPBE)"}, "top_above_the_free_molecule_eV": {"rev-vdW-DF2": 0.17, "r²SCAN+rVV10": 0.2, "optB88-vdW": 0.11, "RPBE": 1.33, "range": "1.22 eV, 270% of their mean size (0.09 eV without RPBE)", "signs": "agree"}, "reaction_energy_eV": {"rev-vdW-DF2": -0.74, "r²SCAN+rVV10": -0.75, "optB88-vdW": -0.74, "RPBE": -0.45, "range": "0.30 eV, 45% of their mean size (0.01 eV without RPBE)", "signs": "agree"}, "rates": {"about": "By transition-state theory, at kT/h over the highest in free energy of the top and the two sides, with no tunnelling, diffusion or count of equivalent paths. Where two fragments meet, a constant is per site, and is to be multiplied by both coverages. The adsorbate's atoms vibrate harmonically on a rigid slab, with imaginary modes and those under 50 cm⁻¹ raised to that, which understates the entropy of what is loosely bound.", "°C": [200, 300, 400], "forward": {"rev-vdW-DF2_zero_point_change_to_the_top_eV": -0.15, "rev-vdW-DF2_prefactor_over_the_top_at_300_°C_per_s": "5.4e+12", "log10_rate_constant_per_s": {"rev-vdW-DF2": [4.4, 5.9, 7.0], "r²SCAN+rVV10": [3.0, 4.8, 6.0], "optB88-vdW": [4.2, 5.8, 6.8], "RPBE": [2.3, 4.2, 5.5], "range": [2.1, 1.7, 1.5], "range_without_RPBE": [1.4, 1.1, 1.0]}}, "backward": {"rev-vdW-DF2_zero_point_change_to_the_top_eV": -0.03, "rev-vdW-DF2_prefactor_over_the_top_at_300_°C_per_s": "2.9e+13", "log10_rate_constant_per_s": {"rev-vdW-DF2": [-3.9, -0.8, 1.3], "r²SCAN+rVV10": [-5.5, -2.1, 0.2], "optB88-vdW": [-4.1, -1.0, 1.2], "RPBE": [-3.0, -0.1, 2.0], "range": [2.5, 2.0, 1.8], "range_without_RPBE": [1.6, 1.3, 1.1]}}, "from_the_gas": {"about": "Of an ideal gas that is trapped at every collision, and then either leaves or takes this step, on 15 sites a nm².", "collisions_per_site_and_s_at_10_Pa": [5100.0, 4600.0, 4300.0], "log10_chance_per_collision": {"rev-vdW-DF2": [-6.5, -6.2, -6.0], "r²SCAN+rVV10": [-6.9, -6.6, -6.3], "optB88-vdW": [-5.9, -5.7, -5.6], "RPBE": [-18.9, -16.4, -14.7], "range": [13.0, 10.7, 9.1], "range_without_RPBE": [1.0, 0.9, 0.7]}}}, "in_rev-vdW-DF2": {"apart": {"Zr(CH3)2Cp2*": "C to 1 Al", "Zr(CH2)(CH3)Cp2*": "Zr to 1 Al; C to 2 Al", "H*": "H to 2 Al"}, "along_the_path": {"before": {"eV_against_the_top_on_the_structures_mesh": -0.85, "parting_C2–H4_Å": 1.11, "bonded": "C to 1 Al"}, "top": {"eV_against_the_top_on_the_structures_mesh": 0.0, "parting_C2–H4_Å": 1.51, "bonded": "C to 2 Al; H to 1 Al"}, "after": {"eV_against_the_top_on_the_structures_mesh": -1.31, "parting_C2–H4_Å": 2.67, "bonded": "Zr to 1 Al; C to 2 Al; H to 1 Al"}}, "at_the_top": {"bonds_to_the_slab_Å": {"C2–Al(s)": [2.06, 2.23], "H4–Al(s)": [1.81]}, "own_bonds_Å": {"Zr1–C2": 2.7, "Zr1–H4": 2.0, "Zr1–C6": 2.32, "Zr1–C10": 2.52, "Zr1–C12": 2.5, "C10–C12": 1.42, "Zr1–C14": 2.5, "C12–C14": 1.42, "Zr1–C16": 2.52, "C14–C16": 1.42, "Zr1–C18": 2.52, "C10–C18": 1.42, "C16–C18": 1.42, "Zr1–C20": 2.53, "Zr1–C22": 2.48, "C20–C22": 1.42, "Zr1–C24": 2.48, "C22–C24": 1.43, "Zr1–C26": 2.52, "C24–C26": 1.42, "Zr1–C28": 2.53, "C20–C28": 1.42, "C26–C28": 1.43}, "bader_charge_e": -0.98, "bader_charges_e": {"Zr1": 1.88, "C2": -1.05, "C6": -0.41, "C10": -0.16, "C12": -0.15, "C14": -0.16, "C16": -0.12, "C18": -0.15, "C20": -0.11, "C22": -0.16, "C24": -0.15, "C26": -0.16, "C28": -0.16}, "work_function_eV": {"clean": 4.21, "with_it": 3.87}, "largest_move_of_a_slab_atom_Å": 0.1, "wavenumbers_cm-1": "1136i 27 29 41 50 52 59 66 117 142 155 176 210 244 259 267 269 294 313 329 339 433 451 475 563 599 602 604 607 614 649 784 786 791 794 796 804 828 829 831 834 840 878 886 889 892 970 999 1004 1005 1007 1047 1051 1053 1056 1118 1120 1134 1247 1248 1258 1354 1357 1360 1363 1401 1407 1420 1423 1426 1427 1555 2903 2910 2974 2980 3007 3096 3100 3112 3122 3127 3131 3139 3145 3157 3161", "structure_Å": "Zr1 0.00 0.00 3.81; C2 1.41 -0.68 1.61; H3 2.06 0.03 2.15; H4 0.10 0.04 1.81; H5 1.17 -1.58 2.21; C6 1.84 -1.03 4.77; H7 1.98 -2.05 4.39; H8 1.76 -1.10 5.87; H9 2.76 -0.46 4.55; C10 0.25 2.42 3.12; H11 0.22 2.68 2.07; C12 -0.86 2.33 4.00; H13 -1.90 2.53 3.73; C14 -0.38 1.97 5.29; H15 -0.99 1.84 6.18; C16 1.03 1.82 5.21; H17 1.69 1.54 6.02; C18 1.42 2.09 3.87; H19 2.43 2.06 3.48; C20 -0.88 -2.18 4.75; H21 -0.20 -2.84 5.28; C22 -1.62 -1.11 5.33; H23 -1.62 -0.83 6.38; C24 -2.39 -0.50 4.29; H25 -3.07 0.33 4.42; C26 -2.11 -1.17 3.08; H27 -2.54 -0.96 2.11; C28 -1.17 -2.21 3.36; H29 -0.76 -2.91 2.64; Al(s) 2.56 -1.43 0.08; Al(s) 0.06 0.08 0.00"}}, "notes": ["Zr(CH3)2Cp2* is taken as it lands from the gas, with no full bond from its Zr to the slab. A form with one may be much lower, and may be the one in which it lands on another face.", "Whatever has over nine atoms other than H is in a wider cell than the rest. Each energy is taken against its own cell's clean slab.", "In RPBE the reactant lies above the free molecule at this structure, so that method's rates here mean little."], "run_times": ["a search for a fragment's poses with the learned potential PET-MAD (169 atoms): 1,990 s on 16 vCPUs (AMD EPYC).", "a search for a step's saddles with the learned potential PET-MAD (169 atoms): 3,770 s on 16 vCPUs (Intel Xeon).", "rev-vdW-DF2 search for a saddle and its ends in our DFT code, with the learned potential PET-MAD choosing the steps, 2 runs (169 atoms): 3,635 to 4,822 s each on 16 vCPUs (AMD EPYC, Intel Xeon).", "rev-vdW-DF2 relaxation of a slab in our DFT code (140 atoms): 65 s on 16 vCPUs (AMD EPYC).", "rev-vdW-DF2 single point on a slab in our DFT code, with a search for lower electronic states, 3 runs (140 to 169 atoms): 97 to 773 s each on 16 vCPUs (AMD EPYC, Intel Xeon).", "r²SCAN+rVV10 single point on a slab in our DFT code, with a search for lower electronic states, 2 runs (140 to 169 atoms): 175 to 201 s each on 16 vCPUs (AMD EPYC).", "optB88-vdW single point on a slab in our DFT code, with a search for lower electronic states, 2 runs (140 to 169 atoms): 56 to 187 s each on 16 vCPUs (AMD EPYC, Intel Xeon).", "RPBE single point on a slab in our DFT code, with a search for lower electronic states, 2 runs (140 to 169 atoms): 41 to 123 s each on 16 vCPUs (AMD EPYC, Intel Xeon).", "searches for saddles and their ends with a learned potential, and not DFT (169 atoms): 31 s on one shared H100.", "rev-vdW-DF2 force constants of an adsorbate by finite differences in our DFT code, 5 runs (169 atoms): 2,003 to 3,541 s each on 16 vCPUs (AMD EPYC, Intel Xeon)."]}